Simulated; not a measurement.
{"subject": "Segregation of C in place of Si to the (112)[1-10] symmetric tilt boundary of WSi2 (C11b)", "series": ["Guests in place of Si at the (112)[1-10] symmetric tilt boundary of WSi2 (C11b), in which the guest changes", "C in place of Si at the grain boundaries of WSi2 (C11b), in which the boundary changes"], "method": "Plane-wave PAW r²SCAN, at a cutoff of 390 eV, with no spin–orbit coupling, zero-point energy or entropy. The periodic cell has 168 sites and one guest for every 0.82 nm² of the boundary, 9.1 Å from its images. Its size is fixed, and its second boundary, whose atoms are held, is 14.1 Å away. The learned potential PET-MAD proposed forms at the boundary from 36 starts. r²SCAN relaxed 3 of those forms, mostly the likeliest to be lowest. The perfect crystal, in a cell of 81 sites, was searched likewise. Throughout, the perfect crystal included, the guest replaces one Si atom. It may prefer another sort of site, which isn't compared here. A guest beside a vacancy wasn't tried, and a large one may lie lower there. Relaxations ran to 0.015 eV/Å, looser than the program's default, on 5 k-points with a Gaussian smearing of 0.25 eV. Each energy is a single point on 24 k-points, at a smearing of 0.15 eV, with a search for lower electronic states, extrapolated to no smearing. In those the program solves a few k-points and interpolates to the rest, which isn't its default, and the search's trials take a coarser mesh. The other cells' meshes are about as dense. The other methods are such single points on r²SCAN's lowest structures, scaled to their own volume of WSi2: PBEsol (390 eV, lengths × 0.9988) and RPBE (390 eV, lengths × 1.011). Neighbours are an element's atoms up to 1.25 times as far as its nearest. A Bader charge is left out where the program warned that the basins are ill-defined. A segregation energy is a form's energy less that of the guest's lowest form in the perfect crystal, so a negative one means that the boundary binds it. Whether the guest would dissolve or precipitate isn't tested.", "known_errors": "In our tests on 6 cases in conducting compounds, twice the area moved the lowest segregation energy by 0.03 eV on average (3% of the mean size, and at most 0.05 eV), and the change in the work of separation by 0.02 eV on average (2% of the mean size, and at most 0.03 eV). Harder searches on other potentials found a form over 0.05 eV lower, in the bulk or at the boundary, in 1 of 20 random cases, and on the faces in 1 of 20. The wider cells were of NiAl, RuAl and TiN, the searches were in those, ZrN and TaN, and neither had a silicide or an antisite. In MoSi2 and WSi2 a defect's energy can converge slowly with the cell's size. So a weak binding's sign may differ at a lower coverage. For Si sites at this twin the two cells' errors mostly cancel, so the perfect crystal's usual cell is kept. ", "lab_check": "Too few measurements could be compared to pass or fail our segregation energies in conducting compounds. Against the only one, a loosely measured free energy in NiAl, r²SCAN bound the guest too strongly, by 438% of the measured size.", "clean_boundary": {"method": "r²SCAN", "crystal": "C11b", "disorientation_deg": 60.27, "energy_J_m2": 1.663, "excess_volume_A": 0.39, "work_of_separation_J_m2": 3.43, "roomiest_hole_radius_A": 2.3, "roomiest_hole_radius_in_the_bulk_A": 1.74, "repeat_in_coincidence_cells": 1, "found_by": "A search of 8,055 trials on interatomic potentials, ranked by the learned PET-MAD, varied the grains' slide, the boundary's number of atoms and its repeat, at the crystal's composition. r²SCAN relaxed the lowest candidates, and this is the lowest of those that ended soundly, or the simplest that ties with it. Another form lies within 3% of its energy."}, "in_the_perfect_crystal": [{"form": "in place of Si", "r²SCAN": {"site_without_the_guest": {"neighbours": "9 Si at a mean 2.88 Å and 5 W at a mean 2.61 Å", "Voronoi_volume_A3": 13.4}, "guest_off_that_site_A": 0.57, "guest_to_neighbours_A": {"Si": [2.08], "W": [2.33, 2.33, 2.33, 2.33]}, "guest_Voronoi_volume_A3": 12.6, "largest_move_of_the_host_A": 0.07, "guest_Bader_charge_e": -1.32}}], "at_the_boundary": [{"form": "off its site, on the plane, with one Si site left empty 1.7 Å away", "such_places_per_nm2": 9.75, "r²SCAN": {"site_without_the_guest": {"neighbours": "4 Si at a mean 2.47 Å and 4 W at a mean 2.62 Å", "Voronoi_volume_A3": 14.0}, "guest_off_that_site_A": 1.68, "guest_to_neighbours_A": {"Si": [1.99], "W": [2.12, 2.12, 2.3, 2.3]}, "guest_Voronoi_volume_A3": 12.5, "largest_move_of_the_host_A": 1.34, "segregation_energy_eV": -3.07}}, {"form": "in place of Si, 3.9 Å from the plane (the tightest site)", "such_places_per_nm2": 9.75, "r²SCAN": {"site_without_the_guest": {"neighbours": "5 Si at a mean 2.57 Å and 5 W at a mean 2.60 Å", "Voronoi_volume_A3": 13.0}, "guest_off_that_site_A": 0.77, "guest_to_neighbours_A": {"Si": [1.95], "W": [2.23, 2.24, 2.27, 2.27]}, "guest_Voronoi_volume_A3": 11.8, "largest_move_of_the_host_A": 0.22, "guest_Bader_charge_e": -1.58, "segregation_energy_eV": -0.48}}], "lowest_form": {"segregation_energy_eV": {"r²SCAN": -3.07, "PBEsol": -3.0, "RPBE": -2.88}, "agreement": "The methods agree on the sign. In r²SCAN, PBEsol and RPBE the boundary binds the guest. They span 0.19 eV, or 6% of the largest."}, "cohesion": {"method": "The cell is parted at the weakest cut that was found for the clean boundary (others may be as weak) by 13 Å of vacuum, with a dipole correction, and relaxed. The change in the work of separation is the guest's energy on the faces less that in its lowest form at the boundary (Rice and Wang's measure), so a positive one strengthens it and a negative one embrittles it. This is ideal brittle parting, with no plasticity, and it matters only as far as the guest gathers there. r²SCAN relaxed 1 of the potential's forms on the faces.", "lab_check": "Too few measurements could be compared to pass or fail our changes to cohesion in conducting compounds. r²SCAN had the right sign for 0 of 2 guests that mechanical tests find to strengthen NiAl's boundaries, or for 2 of 2 with the guest left where the cut finds it. No other compound was checked.", "with_the_guest_in_its_lowest_form_on_or_just_under_either_face": {"form": "in place of Si, 0.5 Å beneath the outermost plane of a face that ends in Si, though open to the vacuum", "r²SCAN": {"site_without_the_guest": {"neighbours": "1 Si at a mean 2.33 Å and 3 W at a mean 2.60 Å"}, "guest_off_that_site_A": 0.63, "guest_to_neighbours_A": {"Si": [1.88], "W": [2.15, 2.15, 2.42]}, "largest_move_of_the_host_A": 0.17, "guest_Bader_charge_e": -1.73, "change_in_work_function_eV": -0.03, "segregation_energy_eV": -2.27}, "change_in_work_of_separation_eV_per_guest": {"r²SCAN": 0.81, "PBEsol": 0.84, "RPBE": 0.76}, "at_this_coverage": {"r²SCAN": {"J_m2": 0.16, "percent_of_the_clean_work": 4.6}}, "agreement": "The methods agree on the sign. In r²SCAN, PBEsol and RPBE it raises the work of separation of the boundary. They span 0.08 eV, or 10% of the largest."}, "with_the_guest_left_where_that_cut_finds_it": "the same form"}, "structure": {"about": "The lowest form at the boundary, relaxed in r²SCAN, in Å, from the guest outwards. The boundary is normal to z.", "cell": [[9.084, 0.0, 0.0], [4.542, 9.029, 0.0], [0.0, 0.0, 28.266]], "atoms": "C 0.00 0.00 0.00; Si 0.00 1.99 0.00; W 2.12 0.16 0.00; W -2.12 0.16 0.00; W 0.00 -0.96 2.09; W 0.00 -0.96 -2.09; Si -2.29 -2.03 1.34; Si 2.29 -2.03 1.34; Si 2.29 -2.03 -1.34; Si -2.29 -2.03 -1.34; Si 0.00 -3.28 1.11; Si 0.00 -3.28 -1.11; Si 2.24 0.20 2.70; Si -2.24 0.20 -2.70; Si 2.24 0.20 -2.70; Si -2.24 0.20 2.70; Si 0.00 1.31 3.37; Si 2.25 2.48 -1.35; Si 2.25 2.48 1.35; Si -2.25 2.48 1.35; Si -2.25 2.48 -1.35; Si 0.00 1.31 -3.37; W 0.00 3.57 -2.12; W 0.00 3.57 2.12; Si 0.00 -3.19 3.51; Si 0.00 -3.19 -3.51; Si 0.00 -0.94 4.72; Si 0.00 -0.94 -4.72; Si 4.54 1.26 -1.10; Si 4.54 1.26 1.10; W 2.28 -4.30 0.00; W -2.28 -4.30 0.00; W -2.26 -2.07 4.07; W 2.26 -2.08 4.07; W -2.26 -2.07 -4.07; W 2.26 -2.08 -4.07; W -4.54 -0.95 2.19; W -4.54 -0.95 -2.19; W 2.27 2.43 4.06; W -2.27 2.43 4.06; W 2.27 2.43 -4.06; W -2.27 2.43 -4.06; Si 2.27 -4.34 2.74; Si -2.27 -4.34 2.74; Si 2.27 -4.34 -2.74; Si -2.27 -4.34 -2.74; Si -4.54 -3.25 1.11; Si -4.54 -3.25 -1.11; Si 2.27 0.18 5.38; Si -2.27 0.18 5.38; Si -2.27 0.18 -5.38; Si 2.27 0.18 -5.38; Si 0.00 3.53 4.71; Si 0.00 3.53 -4.71; Si 4.54 1.29 3.53; Si 4.54 1.29 -3.53; W 4.54 3.55 2.20; W 4.54 3.55 -2.20; W 0.00 1.29 6.04; W 0.00 1.29 -6.04; Si -4.54 -3.23 3.53; Si -4.54 -3.23 -3.53; Si -4.54 -0.96 4.73; Si -4.54 -0.96 -4.73; W 0.00 -3.22 6.08; W 0.00 -3.22 -6.08; Si -2.27 -4.33 5.39; Si 2.27 -4.33 5.39; Si -2.27 -4.33 -5.39; Si 2.27 -4.33 -5.39; Si -2.27 -2.10 6.69; Si 2.27 -2.10 6.69; Si -2.27 -2.10 -6.69; Si 2.27 -2.10 -6.69; Si 0.00 -0.96 7.38; Si 0.00 -0.96 -7.38; Si 4.54 3.56 4.73; Si 4.54 3.56 -4.73; Si -2.27 2.41 6.69; Si 2.27 2.41 6.69; Si -2.27 2.41 -6.69; Si 2.27 2.41 -6.69; W 4.54 1.30 6.08; W 4.54 1.30 -6.08; Si 0.00 3.55 7.38; Si 0.00 3.55 -7.38; W -4.54 -3.22 6.07; W -4.54 -3.22 -6.07; W -2.27 0.16 8.00; W 2.27 0.16 8.00; W 2.27 0.16 -8.00; W -2.27 0.16 -8.00; Si -4.54 -0.96 7.39; Si -4.54 -0.96 -7.39; Si 0.00 1.27 8.67; Si 0.00 1.27 -8.67; Si 0.00 -3.24 8.68; Si 0.00 -3.24 -8.68; Si 4.54 3.56 7.39; Si 4.54 3.56 -7.39; W -2.27 -4.35 8.00; W 2.27 -4.35 8.00; W -2.27 -4.36 -8.00; W 2.27 -4.36 -8.00; Si -2.27 -2.10 9.35; Si 2.27 -2.10 9.35; Si -2.27 -2.10 -9.35; Si 2.27 -2.10 -9.36; Si 4.54 1.27 8.69; Si 4.54 1.27 -8.69; Si -2.27 2.41 9.35; Si 2.27 2.41 9.35; Si 2.27 2.41 -9.35; Si -2.27 2.41 -9.35; W 0.00 -0.98 10.01; W 0.00 -0.98 -10.01; Si -4.54 -3.24 8.69; Si -4.54 -3.24 -8.69; W 0.00 3.53 10.01; W 0.00 3.53 -10.01; Si -2.27 0.15 10.56; Si 2.27 0.15 10.56; Si -2.27 0.15 -10.56; Si 2.27 0.15 -10.56; W -4.54 -0.98 10.02; W -4.54 -0.98 -10.02; Si 0.00 1.27 11.35; Si 0.00 1.27 -11.35; W 4.54 3.54 10.02; W 4.54 3.53 -10.02; Si 2.27 -4.36 10.56; Si -2.27 -4.36 10.56; Si 2.27 -4.36 -10.56; Si -2.27 -4.36 -10.56; Si 0.00 -3.25 11.35; Si 0.00 -3.25 -11.35; Si 4.54 1.27 11.36; Si 4.54 1.27 -11.36; W -2.27 -2.11 11.91; W 2.27 -2.11 11.91; W -2.27 -2.11 -11.91; W 2.27 -2.11 -11.91; W -2.27 2.40 11.91; W 2.27 2.40 11.91; W -2.27 2.40 -11.91; W 2.27 2.40 -11.91; Si -4.54 -3.25 11.35; Si -4.54 -3.25 -11.35; Si 0.00 -1.07 -12.79; Si 0.00 -1.07 12.79; Si -2.27 0.20 -13.01; Si -2.27 0.20 13.01; Si 2.27 0.20 -13.01; Si 2.27 0.20 13.01; Si 0.00 3.44 -12.79; Si 0.00 3.44 12.79; Si -4.54 -1.07 -12.79; Si -4.54 -1.07 12.79; Si -2.27 -4.31 -13.01; Si -2.27 -4.31 13.01; Si 2.27 -4.31 -13.01; Si 2.27 -4.31 13.01; Si 4.54 3.44 -12.79; Si 4.54 3.44 12.79; W 0.00 1.23 14.13; W 0.00 -3.29 14.13; W 4.54 1.23 14.13; W -4.54 -3.29 14.13"}, "run_times": ["relaxations with the learned potential PET-MAD, which propose the guest's sites, 3 runs (81 to 168 atoms): 125 to 265 s each on 16 vCPUs (AMD EPYC, Intel Xeon).", "r²SCAN relaxation, 12 runs (81 to 168 atoms): 54 to 736 s each on 8 vCPUs (AMD EPYC, Intel Xeon).", "r²SCAN single point, with a search for lower electronic states, in the DFT code, 2 runs (81 atoms): 204 to 222 s each on 8 vCPUs (AMD EPYC).", "PBEsol stresses of the perfect crystal, for its lattice, in the DFT code (3 atoms): 22 s on 16 vCPUs (AMD EPYC).", "PBEsol single point, with a search for lower electronic states, in the DFT code, 2 runs (81 atoms): 126 to 172 s each on 8 vCPUs (AMD EPYC, Intel Xeon).", "RPBE stresses of the perfect crystal, for its lattice, in the DFT code (3 atoms): 25 s on 16 vCPUs (AMD EPYC).", "RPBE single point, with a search for lower electronic states, in the DFT code, 2 runs (81 atoms): 105 to 115 s each on 8 vCPUs (AMD EPYC).", "r²SCAN single point, with a search for lower electronic states, in the DFT code, 3 runs (168 atoms): 36 to 52 s each on one H200.", "r²SCAN single point, with a search for lower electronic states, in the DFT code, 2 runs (168 atoms): 409 to 557 s each on 16 vCPUs (AMD EPYC).", "PBEsol single point, with a search for lower electronic states, in the DFT code, 2 runs (168 atoms): 436 to 462 s each on 16 vCPUs (AMD EPYC, Intel Xeon).", "RPBE single point, with a search for lower electronic states, in the DFT code (168 atoms): 317 s on 16 vCPUs (AMD EPYC).", "RPBE single point, with a search for lower electronic states, in the DFT code, 3 runs (168 atoms): 22 to 30 s each on one H200.", "PBEsol single point, with a search for lower electronic states, in the DFT code, 2 runs (168 atoms): 30 s each on one H200."]}